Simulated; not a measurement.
{"formula": "Pd12PtAg3", "space_group": "P4/mmm", "property": "Bader charges", "method": {"name": "r²SCAN, with Bader's analysis of the density", "program": "our DFT code", "known_error": "In our tests on over 100 crystals, our DFT code's and VASP's mean charges of an element differed by 0.01 e in the median, and by about 0.3 e at most, in perchlorates, where our DFT code's match a calculation with all the electrons."}, "notes": ["Sites are numbered by element in the order of the structure's list, and are given only where an element's atoms differ by 0.05 e or more.", "A Bader charge is not an oxidation state: in a salt it's usually smaller, and in an alloy it also counts how the atoms share the space.", "Our own script averages the atoms' charges, and gives any maximum of the density on a bond between two like atoms of a non-metal or metalloid to those atoms.", "Electrons between the atoms, as in an electride, count as an atom's unless the density has a maximum there.", "The values leave out spin–orbit coupling.", "The remaining notes are on the crystal's structure and ground state.", "The magnetic orders were compared without spin–orbit coupling, which is strong on Pt, and can change which is lowest."], "caution": "The crystal's structure or ground state is in some doubt; see the notes after the results.", "structure": {"cell": {"a": 3.943, "c": 15.797}, "sites": [["Pd", "1a", 0, 0, 0], ["Pd", "1b", 0, 0, 0.5], ["Pd", "2g", 0, 0, 0.249], ["Pd", "4i", 0, 0.5, 0.1224], ["Pd", "4i", 0, 0.5, 0.3744], ["Pt", "1c", 0.5, 0.5, 0], ["Ag", "1d", 0.5, 0.5, 0.5], ["Ag", "2h", 0.5, 0.5, 0.2487]], "relaxed_in": "r²SCAN", "starting_structure": "a calculated one from the Alexandria database"}, "values": {"mean_charges_e": {"Pd": -0.02, "Pt": -0.19, "Ag": 0.15}, "charges_of_unlike_sites_e": {"Pd1": 0.07, "Pd2": -0.06, "Pd3": -0.05, "Pd4": 0.01, "Pd5": -0.05}, "mean_basin_volumes_Å3": {"Pd": 15.3, "Pt": 16.9, "Ag": 14.9}}, "ground_state": {"method": "r²SCAN", "program": "our DFT code", "energy_above_hull_meV_per_atom": 15, "magnetic_order": "ferromagnetic", "kind_of_order_is_decided_in_this_method": false}, "notes_on_the_results": {"notes": ["The remaining notes are on the crystal's structure and ground state.", "The magnetic order is undecided, since the lowest states are too close to rank with confidence. DFT often gives a metal weak moments that the real one lacks, so this one's may not be real."]}, "run_times": {"this_property": ["Our DFT code, r²SCAN single point with Bader charges (16 atoms, 1,152 k-points, spin-polarised): 3.5 min on 16 vCPUs (Intel Xeon)."]}}